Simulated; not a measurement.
{"formula": "RbMgNpBr6", "space_group": "P-31c", "property": "relaxed structure and formation energy", "method": {"name": "r²SCAN+U (U = 1 eV on Np)", "program": "dft", "known_error": "On 18 oxides and halides of Np and Pu in our tests, each left out of the fit of its elements' energies, it missed measured formation enthalpies by 0.04 eV per atom on average, but, partly against estimated enthalpies, it put some halides 0.05 to 0.27 too low."}, "notes": ["A learned potential took the relaxation's first steps, and DFT finished it. No distortion of lower symmetry was looked for, except any that an order of spins or orbitals brings, so the crystal may be unstable against one.", "The values with spin–orbit coupling rest on a further run, with no atom moved and the spins started along c. All the others leave it out.", "The hull is built from a list of measured and predicted phases of these elements, in the same method. Most of those were relaxed by a learned potential and then loosely by DFT, which in a few left the potential's cell as it was.", "The energies of the metals with a U, and of O₂, F₂ and Cl₂, each have a shift that is fitted to measured formation enthalpies.", "In our tests on halides, partly against estimated enthalpies, the method favoured trivalent Np too much, by up to 0.25 eV per atom, which bears on the energy above the hull.", "The formation energy is relative to bcc Rb, hcp Mg, Np's fitted energy and solid Br₂.", "Our list of phases has no other structure of this formula, so none was compared.", "The moments on neptunium are the spins alone, without the orbital moment, which opposes the spin and is usually as large or larger. The real moments on neptunium, and their order, may be quite different, or they may vanish.", "Neptunium has no stable isotope, so this crystal is radioactive.", "The formation energy isn't corrected for spin–orbit coupling.", "In our tests on NpO₂ and PuO₂, the gap in r²SCAN+U was 0.9 to 1.4 eV too narrow (against the measured gaps in McCleskey et al., J. Appl. Phys. 113, 013515, 2013).", "With spin–orbit coupling a gap in r²SCAN+U is usually too narrow, so it needn't be nearer the real one than the gap without.", "r²SCAN+U can choose the wrong magnetic order, or give one to a crystal that really has none."], "caution": "Some of these results are doubtful; see the notes after them.", "values": {"formation_energy_eV_per_atom": -1.884, "energy_above_hull_meV_per_atom": 33, "band_gap_eV": 2.83, "gap_is_direct": false, "least_direct_gap_eV": 2.85, "density_g_per_cm3": 3.99, "volume_Å3_per_atom": 38.22, "magnetic_order": "ferromagnetic", "kind_of_order_is_decided_in_this_method": false, "net_moment_μB_per_formula_unit": 4.0, "band_gap_with_spin_orbit_eV": 2.67, "dimensions_of_bonding": 3, "is_polar": false, "nearest_neighbours_Å": {"Mg–Br": 2.7, "Np–Br": 2.91, "Rb–Br": 3.45}, "neighbours": {"Rb": "6 Br at 3.45 Å [RbBr₆ octahedron, angles 85 to 95°]", "Mg": "6 Br at 2.70 Å [MgBr₆ octahedron, angles 87 to 96°]", "Np": "6 Br at 2.91 Å [NpBr₆ octahedron, angles 79 to 96°]", "Br": "1 Mg at 2.70 Å, 1 Np at 2.91 Å and 1 Rb at 3.45 Å"}, "lowest_mixture_of_other_formulas": [{"formula": "Rb2NpBr5", "space_group": "Pnma", "share_of_atoms": 0.444, "formation_energy_eV_per_atom": -2.038, "structure_is_by_analogy": true}, {"formula": "MgBr2", "space_group": "P-3m1", "share_of_atoms": 0.333, "formation_energy_eV_per_atom": -1.716, "structure_is_from": "the Materials Project"}, {"formula": "NpBr3", "space_group": "P6_3/m", "share_of_atoms": 0.222, "formation_energy_eV_per_atom": -1.975, "structure_is_from": "the Materials Project"}], "energy_above_that_mixture_meV_per_atom": 33}, "structure": {"cell": {"a": 7.288, "c": 14.958}, "sites": [["Rb", "2b", 0, 0, 0], ["Mg", "2c", "1/3", "2/3", 0.25], ["Np", "2d", "2/3", "1/3", 0.25], ["Br", "12i", 0.0225, 0.3809, 0.1438]], "relaxed_in": "r²SCAN+U (U = 1 eV on Np)", "before_relaxation": {"source": "a calculated one from the Alexandria database", "space_group": "P-31c", "cell": {"a": 7.333, "c": 15.168}, "sites": [["Rb", "2b", 0, 0, 0], ["Mg", "2c", "1/3", "2/3", 0.25], ["Np", "2d", "2/3", "1/3", 0.25], ["Br", "12i", 0.0195, 0.3829, 0.1451]]}}, "notes_on_the_results": {"notes": ["Through its 6 Br, Mg shares edges with 3 Np. Through its 6 Br, Np shares edges with 3 Mg. That count leaves out Rb.", "The magnetic order is undecided, since the lowest states are too close to rank with confidence. The spins lie 7.3 Å or more apart and hardly couple, so they would be paramagnetic at all but the lowest temperatures.", "An order of the f orbitals strains the crystal by up to 0.9% and shifts atoms by up to 0.05 Å, which is averaged out in the structure that is given.", "Occupations of the f shells' natural orbitals, out of 1 for each spin, with U = 1 eV on Np: Np, majority 1.00 × 4, 0.04, 0.03, 0.01 and minority 0.04, 0.03 × 2, 0.01 × 3, 0.00. These 5f orbitals are found without spin–orbit coupling, which would mix them, so the real states are combinations of them.", "The electrons with a U may settle in several states, and this is the lowest that a search found in this cell. The orbitals with a U have less symmetry than the starting structure, and the atoms were free to follow.", "The band gap is indirect, from Γ to a point near k = (0.25, 0.25, 0.31). Both edges of the gap belong to the majority spin. The least direct gap within one spin lies at Γ. Here k is in the reciprocal axes of the conventional cell."]}, "run_times": {"relaxation_and_ground_state": ["The learned potential PET-OMat, first guess at the structure, which DFT may not use (18 atoms): 8 s on 4 vCPUs (Intel Xeon).", "r²SCAN+U single point, 13 runs (spin-polarised): from 48 s (18 atoms, 8 k-points, light settings) to 6.0 min (18 atoms, 16 k-points) on 4 vCPUs (Intel Xeon), summing to 35 min.", "r²SCAN+U single point, 5 runs (36 atoms, spin-polarised, light settings): from 13 s (6 k-points) to 45 s (9 k-points) on 16 vCPUs, summing to 2.8 min.", "r²SCAN+U search for the lowest filling of the orbitals, 3 runs (18 atoms, 4 k-points, spin-polarised, light settings): 39 s to 9.6 min each on 4 vCPUs (Intel Xeon), summing to 19 min.", "r²SCAN+U relaxation, 5 runs (18 atoms, spin-polarised): from 66 s (18 k-points, 2 steps) to 8.5 min (32 k-points, 10 steps) on 16 vCPUs (Intel Xeon), summing to 19 min.", "r²SCAN+U single point with band energies, 3 runs (18 atoms, spin-polarised): from 27 s (8 k-points, bands at 13 k-points) to 1.9 min (60 k-points, bands at 43 k-points) on 16 vCPUs (Intel Xeon), summing to 3.3 min.", "r²SCAN+U+SOC single point with band energies, 2 runs (18 atoms, 8 k-points): 4.9 min (bands at 13 k-points) and 65 min (with a search for the band edges over many further k-points) on 16 vCPUs (Intel Xeon).", "Together these used 29 vCPU-hours."]}}